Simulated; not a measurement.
{"formula": "YSc2PtGa3Ge2", "space_group": "Amm2", "property": "orbital make-up of the electronic states", "method": {"name": "r²SCAN, with Löwdin's projections of the states", "program": "our DFT code", "known_error": "In our tests on 61 crystals, our DFT code and VASP agreed within 0.05 eV on a centre and 1 point on a share nine times in ten, but another choice of orbitals often changes a share by 10 to 60% of itself, and typically moves a centre by 0.1 eV, or by 0.3 for an early metal's d and 0.7 for a metal's p."}, "notes": ["Our DFT code projects the states on free atoms' orbitals, made orthogonal by Löwdin's method, and our own script averages over energy, so counts and shares are approximate.", "A shell's centre is the mean energy of the middle 80% of its filled states, over all its element's atoms, and its marks are the means around their 10% and 90% points. Its count includes its share of the bonds, so a formally empty shell has one too.", "Energies are from the Fermi level, and states are counted down to −12 eV, or −17 for Y 4d, Sc 3d, Ga 4s, Ga 4p, Ge 4s and Ge 4p. A shell may have gaps between its marks, so its centre is a mean and needn't be a level. Weight in a distant band can pull a mark far out, and the centre too.", "Densities of states are of both spins, and are converged to about 5%, except beside narrow peaks and in dips. Those at the Fermi level are averaged over about 0.1 eV, so beside a steep edge they take in its tail.", "The rest of the states lies in shells that aren't named, such as most elements' outer s, or in no orbital, as between the atoms. Most metals' empty p shells aren't projected on, so their neighbours' counts and shares take in part of that weight.", "The d shells of Y and Sc are wide enough to take in part of the neighbours' states, so their weight in the filled states and at the Fermi level can be too high.", "These states are calculated without spin–orbit coupling, which would split Pt 5d."], "values": {"filled_shells": {"Y 4d": {"electrons_per_atom": 2.2, "centre_eV": -3.14, "lower_mark_eV": -8.2, "upper_mark_eV": -0.5}, "Sc 3d": {"electrons_per_atom": 1.8, "centre_eV": -2.39, "lower_mark_eV": -6.7, "upper_mark_eV": -0.3}, "Pt 5d": {"electrons_per_atom": 8.9, "centre_eV": -4.48, "lower_mark_eV": -6.0, "upper_mark_eV": -3.0}, "Ga 4s": {"electrons_per_atom": 1.1, "centre_eV": -7.43, "lower_mark_eV": -10.8, "upper_mark_eV": -2.4}, "Ga 4p": {"electrons_per_atom": 2.3, "centre_eV": -4.2, "lower_mark_eV": -9.3, "upper_mark_eV": -1.2}, "Ge 4s": {"electrons_per_atom": 1.3, "centre_eV": -9.35, "lower_mark_eV": -11.1, "upper_mark_eV": -4.8}, "Ge 4p": {"electrons_per_atom": 3.0, "centre_eV": -3.45, "lower_mark_eV": -7.0, "upper_mark_eV": -1.7}}, "states_at_the_fermi_level_per_eV_per_atom": 0.43, "mean_states_per_eV_per_atom_in_ranges_from_the_fermi_level": {"−1.5 to 0 eV": 0.27, "−0.3 to 0 eV": 0.46, "0 to 0.3 eV": 0.4, "0 to 1.5 eV": 0.62}, "shares_at_the_fermi_level_percent": {"Sc 3d": 36, "Ga 4p": 18, "Y 4d": 14, "Pt 5d": 8, "Ge 4p": 8, "Ga 4s": 7, "Ge 4s": 3, "the rest": 5}, "states_at_the_fermi_level_per_eV_per_atom_of_its_element": {"Y 4d": 0.54, "Sc 3d": 0.71, "Pt 5d": 0.31, "Ga 4s": 0.096, "Ga 4p": 0.23, "Ge 4s": 0.062, "Ge 4p": 0.15}}, "structure": {"cell": {"a": 4.105, "b": 12.037, "c": 6.661}, "sites": [["Y", "2a", 0, 0, 0], ["Sc", "4d", 0, 0.208, 0.3809], ["Pt", "2a", 0, 0, 0.5644], ["Ga", "2b", 0.5, 0, 0.3336], ["Ga", "4e", 0.5, 0.1194, 0.6953], ["Ge", "4e", 0.5, 0.1736, 0.0844]], "relaxed_in": "r²SCAN", "starting_structure": "a calculated one from the Open Quantum Materials Database"}, "ground_state": {"method": "r²SCAN", "program": "our DFT code", "energy_above_hull_meV_per_atom": 11, "magnetic_order": "none"}, "notes_on_the_results": {"notes": ["Within 1.5 eV of the Fermi level the density of states, per eV and atom and averaged over about 0.1 eV, is highest (1.03) at +0.90 eV. Within 1.5 eV of the Fermi level it is lowest (0.14) at −0.85 eV."]}, "run_times": {"this_property": ["Our DFT code, r²SCAN single point with density of states (9 atoms, 324 k-points, 1,936-point k-mesh for the density of states): 41 s on 16 vCPUs (AMD EPYC)."]}}